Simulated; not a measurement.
{"formula": "Ho2CuGe4O12", "space_group": "P-1", "property": "band gap and magnetic moments under pressure", "method": {"name": "r²SCAN, from cells of slightly less and more volume with the shape and atoms relaxed, at 0 K", "program": "our DFT code", "known_error": "In our tests of r²SCAN on nine mostly stiff crystals without moments, the gap's dE/d ln V was on average 1.0 eV from the measured one and its dE/dP 7 meV per GPa, though a soft crystal's error per GPa can be many times that, and those tests say nothing of a magnet's slopes; none of those tests used our PAW files with 4f in the core."}, "notes": ["With 4f held in the core, the band edges are those of the other electrons, and the real crystal may have a 4f level between them.", "The remaining notes are on the crystal's structure and ground state.", "Ho is calculated as trivalent, with its 4f electrons held in the core, so their moment and levels are left out. Its PAW file is pslibrary's, regenerated with an added f projector that was set by agreement with VASP.", "r²SCAN can choose the wrong magnetic order, or give one to a crystal that really has none."], "caution": "Some of these results are doubtful; see the notes after them.", "values": {"gap_slope_with_pressure_meV_per_GPa": 9.5, "gap_slope_with_log_volume_eV": -0.9, "least_direct_gap_slope_with_log_volume_eV": null, "log_moment_slope_with_log_volume": 0.04, "hydrostatic_bulk_modulus_GPa": 94.8}, "structure": {"cell": {"a": 4.922, "b": 7.168, "c": 7.874, "alpha": 66.52, "beta": 87.27, "gamma": 77.44}, "sites": [["Ho", "2i", 0.0471, 0.7687, 0.453], ["Cu", "1a", 0, 0, 0], ["Ge", "2i", 0.42, 0.3823, 0.7941], ["Ge", "2i", 0.4611, 0.1654, 0.2238], ["O", "2i", 0.2174, 0.4229, 0.6042], ["O", "2i", 0.2268, 0.065, 0.3895], ["O", "2i", 0.2479, 0.0093, 0.7969], ["O", "2i", 0.2525, 0.7735, 0.1931], ["O", "2i", 0.2669, 0.3038, 0.0103], ["O", "2i", 0.4111, 0.6565, 0.7129]], "relaxed_in": "r²SCAN", "starting_structure": "a measured one from the Crystallography Open Database"}, "ground_state": {"method": "r²SCAN", "program": "our DFT code", "energy_above_hull_meV_per_atom": 27, "band_gap_eV": 1.93, "magnetic_order_without_4f_moments": "ferromagnetic", "kind_of_order_is_decided_in_this_method": false}, "notes_on_the_results": {"notes": ["With 2% less and more volume (steps of 0.02 in ln V), and the shape and atoms relaxed, in the same magnetic order, the pressure changes by +1.85 and −1.94 GPa, which is a bulk modulus of 94.8 GPa. Each 1% of volume changes a by 0.42%, b by 0.36% and c by 0.47%, and the angles too.", "The r²SCAN gap changes by +15 meV when squeezed and by −21 meV when stretched, so dE/d ln V is −0.90 eV and dE/dP is 9.5 meV per GPa.", "The least direct gap changes by +40 meV when squeezed and by −67 meV when stretched. Those make no single slope. The squeezed side alone gives a dE/d ln V of −2.01 eV and the stretched side −3.37, and neither counts as a result.", "The integral of the spin density's size, which is 0.06 μB per atom, changes by −0.06% when squeezed and by +0.08% when stretched, so d ln m/d ln V is 0.04. The net moment doesn't change.", "A slope of under 1 eV in the volume is within the method's error, so even its sign is unsure.", "The remaining notes are on the crystal's structure and ground state.", "The magnetic order is undecided, since the lowest states are too close to rank with confidence.", "The gap depends on the order: in r²SCAN and on the same k-points, another state, with opposed spins and no net moment, has a gap that is 0.08 eV wider.", "Without a U, the gap in r²SCAN of a compound with moments on an open d shell can be several times too narrow."]}, "run_times": {"this_property": ["Our DFT code, r²SCAN relaxation in a fixed cell, 11 runs (19 atoms, 160 k-points, spin-polarised): from 50 s (4 steps) to 1.9 min (6 steps) on 16 vCPUs (AMD EPYC), summing to 15 min.", "Our DFT code, r²SCAN single point with band energies, 3 runs (19 atoms, 160 k-points, bands at 66 k-points, spin-polarised): 24 to 46 s each on 16 vCPUs (AMD EPYC), summing to 98 s.", "Together these used 4.5 vCPU-hours."]}}